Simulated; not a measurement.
{"formula": "Y11Au4In9", "space_group": "Cmmm", "property": "Mössbauer parameters", "of": {"nucleus": "197Au"}, "method": {"name": "r²SCAN", "program": "dft", "known_error": "Those of linear gold(I) were 11 to 38% too small, and those of square-planar gold(III) up to 1.9 mm/s off, most of all where the measured one is near zero. These runs use the DFT code's usual PAW data, as the ground state did."}, "notes": ["The hyperfine field rests on the calculated magnetic order, leaves out its orbital and dipolar parts, which can be as large, and isn't given as a value. It has hardly been tested at this nucleus, and may be several times off.", "Spin–orbit coupling is left out, which can move the gradients at and beside Au and In. In our tests it moved some heavy elements' by next to nothing, and Bi's in Bi₂Se₃ by over half.", "The gradients are those of the magnetic state, whose order, uneven filling of the orbitals or slight distortion can give a site a gradient or an asymmetry that the structure's symmetry forbids.", "The line was fitted to shifts from −1.47 to +2.45 mm/s, so one outside that range may be further off."], "caution": "The crystal's structure or ground state is in some doubt; see the notes after the results.", "structure": {"cell": {"a": 14.668, "b": 22.12, "c": 3.726}, "sites": [["Y", "2a", 0, 0, 0], ["Y", "4g", 0.3038, 0, 0], ["Y", "4i", 0, 0.1611, 0], ["Y", "4i", 0, 0.3692, 0], ["Y", "8p", 0.2406, 0.1724, 0], ["Au", "8q", 0.1512, 0.3999, 0.5], ["In", "2c", 0.5, 0, 0.5], ["In", "8q", 0.106, 0.2609, 0.5], ["In", "8q", 0.1413, 0.0726, 0.5]], "relaxed_in": "r²SCAN", "starting_structure": "a calculated one from the Alexandria database"}, "values": {"sites": {"Au": {"isomer_shift_mm_per_s": null, "quadrupole_splitting_mm_per_s": 1.25, "Vzz_1e21_V_per_m2": 11.4, "asymmetry": 0.45, "Vzz_axis": "along c", "contact_hyperfine_field_T": null}}}, "ground_state": {"method": "r²SCAN", "program": "dft", "energy_above_hull_meV_per_atom": 0, "magnetic_order": "ferromagnetic", "kind_of_order_is_decided_in_this_method": false}, "notes_on_the_results": {"notes": ["The parameters are for atoms at rest. Velocities are for the γ ray of 77.3 keV. The splitting has the sign of eQVzz, for the ground level's tabulated quadrupole moment Q of +547 mb (Stone, IAEA, INDC(NDS)-0833, 2021).", "At Au the isomer shift comes out as +6.50 mm/s.", "At Au the calculation gives a contact hyperfine field of −0.4 T, counted as positive along the crystal's net spin moment.", "By Löwdin's projections in the DFT code, Au's d orbitals hold 9.53 electrons, and dxy + dx²−y² − (dxz + dyz)/2 − dz² is −0.01, with z along the axis of Vzz. These counts move charge from anions to cations, so they compare only between sites with like neighbours, and to about 0.03 electron. A positive imbalance makes Vzz more positive, but uneven p orbitals, which aren't counted, often outweigh it.", "The isomer shift is against a source in Pt, from the density at the nucleus by a straight line that is fitted to the measured shifts of 12 sites. It misses those by nearly a fifth of their range, so the shift isn't given as a value.", "The remaining notes are on the crystal's structure and ground state.", "The magnetic order is undecided, since the lowest states are too close to rank with confidence. DFT often gives a metal weak moments that the real one lacks, so this one's may not be real."]}, "run_times": {"this_property": ["r²SCAN single point with electric field gradients (24 atoms, 288 k-points, spin-polarised): 3.9 min on 16 vCPUs (Intel Xeon).", "r²SCAN single point with electric field gradients on a coarser k-mesh as a check (24 atoms, 168 k-points, spin-polarised): 4.0 min on 16 vCPUs (Intel Xeon).", "r²SCAN single point (24 atoms, 168 k-points, spin-polarised): 3.0 min on 16 vCPUs (Intel Xeon).", "Together these used 2.9 vCPU-hours."]}}